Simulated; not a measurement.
{"formula": "Ca2Sc2Sb2O", "space_group": "I4/mmm", "property": "orbital make-up of the electronic states", "method": {"name": "r²SCAN, with Löwdin's projections of the states", "program": "our DFT code", "known_error": "In our tests on 61 crystals, our DFT code and VASP agreed within 0.05 eV on a centre and 1 point on a share nine times in ten, but another choice of orbitals often changes a share by 10 to 60% of itself, and typically moves a centre by 0.1 eV, or by 0.3 for an early metal's d and 0.7 for a metal's p."}, "notes": ["Our DFT code projects the states on free atoms' orbitals, made orthogonal by Löwdin's method, and our own script averages over energy, so counts and shares are approximate.", "A shell's centre is the mean energy of the middle 80% of its filled states, over all its element's atoms, and its marks are the means around their 10% and 90% points. Its count includes its share of the bonds, so a formally empty shell has one too.", "What a shell has below the lowest energy that is counted, as in the 2s bands of N, O and F, is left out, so its count can be short.", "Energies are from the Fermi level, and states are counted down to −12 eV, or −17 for Sb 5s. A shell may have gaps between its marks, so its centre is a mean and needn't be a level. Weight in a distant band can pull a mark far out, and the centre too.", "Densities of states are of both spins, and are converged to about 5%, except beside narrow peaks and in dips. Those at the Fermi level are averaged over about 0.1 eV, so beside a steep edge they take in its tail.", "The rest of the states lies in shells that aren't named, such as most elements' outer s, or in no orbital, as between the atoms. Most metals' empty p shells aren't projected on, so their neighbours' counts and shares take in part of that weight.", "The empty d shell of Ca is projected on for the shares, and not for the counts.", "The d shells of Ca and Sc are wide enough to take in part of the neighbours' states, so their weight in the filled states and at the Fermi level can be too high.", "These states are calculated without spin–orbit coupling, which would split Sb 5p."], "caution": "The crystal's structure or ground state is in some doubt; see the notes after the results.", "structure": {"cell": {"a": 4.397, "c": 16.46}, "sites": [["Ca", "4e", 0, 0, 0.169], ["Sc", "4c", 0, 0.5, 0], ["Sb", "4e", 0, 0, 0.3689], ["O", "2a", 0, 0, 0]], "relaxed_in": "r²SCAN", "starting_structure": "a calculated one from the Alexandria database"}, "values": {"filled_shells": {"Sc 3d": {"electrons_per_atom": 1.8, "centre_eV": -2.7, "lower_mark_eV": -7.2, "upper_mark_eV": -0.2}, "Sb 5s": {"electrons_per_atom": 1.7, "centre_eV": -10.23, "lower_mark_eV": -10.6, "upper_mark_eV": -8.9}, "Sb 5p": {"electrons_per_atom": 4.6, "centre_eV": -3.31, "lower_mark_eV": -4.5, "upper_mark_eV": -2.3}, "O 2p": {"electrons_per_atom": 5.1, "centre_eV": -6.31, "lower_mark_eV": -7.0, "upper_mark_eV": -5.3}}, "states_at_the_fermi_level_per_eV_per_atom": 0.48, "mean_states_per_eV_per_atom_in_ranges_from_the_fermi_level": {"−1.5 to 0 eV": 0.19, "−0.3 to 0 eV": 0.51, "0 to 0.3 eV": 0.61, "0 to 1.5 eV": 0.82}, "shares_at_the_fermi_level_percent": {"Sc 3d": 51, "Ca 3d": 32, "Sb 5p": 4, "O 2p": 1, "the rest": 11}, "states_at_the_fermi_level_per_eV_per_atom_of_its_element": {"Ca 3d": 0.54, "Sc 3d": 0.86, "Sb 5s": 0.004, "Sb 5p": 0.074, "O 2p": 0.045}}, "ground_state": {"method": "r²SCAN", "program": "our DFT code", "energy_above_hull_meV_per_atom": 25, "magnetic_order": "antiferromagnetic"}, "notes_on_the_results": {"notes": ["Within 1.5 eV of the Fermi level the density of states, per eV and atom and averaged over about 0.1 eV, is highest (1.10) at +0.45 eV. Unaveraged, it is under 0.002, as in a gap or a very light band, from about −1.53 to −0.83 eV.", "The remaining notes are on the crystal's structure and ground state.", "Only some starts reach its moments, and DFT often gives such a metal moments that the real one lacks, so this one's may not be real.", "In its magnetic order, a distortion strains the crystal by up to 0.3%, which is averaged out in the structure that is given."]}, "run_times": {"this_property": ["Our DFT code, r²SCAN single point with density of states, 2 runs (14 atoms, 324 k-points, 2,048-point k-mesh for the density of states, spin-polarised): 5.9 to 6.1 min each on 16 vCPUs (AMD EPYC).", "Of these, the runs added for the analysis of the shells (methods run: r²SCAN) used 98 vCPU-minutes.", "Of these, the runs added for the analysis of the Fermi level (methods run: r²SCAN) used 95 vCPU-minutes.", "A calculation may also rest on runs that weren't added for it."]}}